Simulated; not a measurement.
{"series": "Responses to fields and strains: Fluorite oxides with 2 Lu on cation sites and 1 anion vacancy, in a cell of 32 formula units, stress-free", "what_changes": "the host", "about": "These values are gathered from the members' own records, and the series may have further members that aren't given here. A pair of members is compared in the methods that have both. The methods disagree on it if two put it in opposite orders, each by more than any stated margin, and it's otherwise too close to tell if one is within that margin. Signs are counted likewise. A percentage is null where the mean size is within the margin. Agreement between methods doesn't show that they're right.", "quantities": [{"quantity": "the polar phase's mean static permittivity", "methods_and_checks": ["DFT, for one domain at 0 K, from structures that the learned potential PET-MAD proposed. Each functional has its own relaxations. Against measurements, the static permittivity of stress-free cells in r²SCAN+rVV10 had errors of −31 to +145% (8 values) in HfO2 and its alloys and −11 to +27% (6 values) in ZrO2 and its alloys."], "members": [{"member": "Hf0.5Zr0.5O2", "r²SCAN+rVV10": 22.6, "r²SCAN": 23.3, "PBEsol": 23.9, "LDA": 22.5, "HSE06": 22.4}, {"member": "HfO2", "r²SCAN+rVV10": 20.7, "r²SCAN": 21.4, "PBEsol": 22.0, "LDA": 20.9, "HSE06": 20.7}, {"member": "ZrO2", "r²SCAN+rVV10": 24.9, "r²SCAN": 25.6, "PBEsol": 26.1, "LDA": 24.5, "HSE06": 24.7}], "agreement": {"margin": 0.2, "all methods": {"on_each_member's_sign": {"agree": 3, "disagree": 0}, "on_each_pair's_order": {"agree": 3, "disagree": 0}}, "r²SCAN against r²SCAN+rVV10": {"on_each_member's_sign": {"agree": 3, "disagree": 0}, "on_each_pair's_order": {"agree": 3, "disagree": 0}, "mean_difference": 0.7, "mean_absolute_difference_as_percent_of_the_mean_size": 3.1, "mean_absolute_difference_in_changes_between_members_as_percent_of_their_mean_size": 0.0}, "PBEsol against r²SCAN+rVV10": {"on_each_member's_sign": {"agree": 3, "disagree": 0}, "on_each_pair's_order": {"agree": 3, "disagree": 0}, "mean_difference": 1.27, "mean_absolute_difference_as_percent_of_the_mean_size": 5.6, "mean_absolute_difference_in_changes_between_members_as_percent_of_their_mean_size": 2.4}, "LDA against r²SCAN+rVV10": {"on_each_member's_sign": {"agree": 3, "disagree": 0}, "on_each_pair's_order": {"agree": 3, "disagree": 0}, "mean_difference": -0.1, "mean_absolute_difference_as_percent_of_the_mean_size": 1.0, "mean_absolute_difference_in_changes_between_members_as_percent_of_their_mean_size": 14.3}, "HSE06 against r²SCAN+rVV10": {"on_each_member's_sign": {"agree": 3, "disagree": 0}, "on_each_pair's_order": {"agree": 3, "disagree": 0}, "mean_difference": -0.133, "mean_absolute_difference_as_percent_of_the_mean_size": 0.6, "mean_absolute_difference_in_changes_between_members_as_percent_of_their_mean_size": 4.8}}}, {"quantity": "the polar phase's e33, in C/m²", "methods_and_checks": ["DFT, for one domain at 0 K, from structures that the learned potential PET-MAD proposed. Each functional has its own relaxations. Signs are for an axis along the polarisation, as counted from the fluorite structure. This quantity wasn't checked against measurements in HfO2 or ZrO2."], "members": [{"member": "Hf0.5Zr0.5O2", "r²SCAN+rVV10": -1.35, "r²SCAN": -1.18, "PBEsol": -1.26, "LDA": -1.44, "HSE06": -1.15}, {"member": "HfO2", "r²SCAN+rVV10": -1.28, "r²SCAN": -1.15, "PBEsol": -1.21, "LDA": -1.34, "HSE06": -1.16}, {"member": "ZrO2", "r²SCAN+rVV10": -1.43, "r²SCAN": -1.24, "PBEsol": -1.33, "LDA": -1.55, "HSE06": -1.16}], "agreement": {"margin": 0.015, "all methods": {"on_each_member's_sign": {"agree": 3, "disagree": 0}, "on_each_pair's_order": {"agree": 0, "disagree": 0, "too_close_to_tell": 3}}, "r²SCAN against r²SCAN+rVV10": {"on_each_member's_sign": {"agree": 3, "disagree": 0}, "on_each_pair's_order": {"agree": 3, "disagree": 0}, "mean_difference": 0.163, "mean_absolute_difference_as_percent_of_the_mean_size": 12.1, "mean_absolute_difference_in_changes_between_members_as_percent_of_their_mean_size": 40.0}, "PBEsol against r²SCAN+rVV10": {"on_each_member's_sign": {"agree": 3, "disagree": 0}, "on_each_pair's_order": {"agree": 3, "disagree": 0}, "mean_difference": 0.0867, "mean_absolute_difference_as_percent_of_the_mean_size": 6.4, "mean_absolute_difference_in_changes_between_members_as_percent_of_their_mean_size": 20.0}, "LDA against r²SCAN+rVV10": {"on_each_member's_sign": {"agree": 3, "disagree": 0}, "on_each_pair's_order": {"agree": 3, "disagree": 0}, "mean_difference": -0.09, "mean_absolute_difference_as_percent_of_the_mean_size": 6.7, "mean_absolute_difference_in_changes_between_members_as_percent_of_their_mean_size": 40.0}, "HSE06 against r²SCAN+rVV10": {"on_each_member's_sign": {"agree": 3, "disagree": 0}, "on_each_pair's_order": {"agree": 0, "disagree": 0, "too_close_to_tell": 3}, "mean_difference": 0.197, "mean_absolute_difference_as_percent_of_the_mean_size": 14.5, "mean_absolute_difference_in_changes_between_members_as_percent_of_their_mean_size": 100.0}}}, {"quantity": "the polar phase's d33 with its plane clamped, in pm/V", "methods_and_checks": ["DFT, for one domain at 0 K, from structures that the learned potential PET-MAD proposed. Each functional has its own relaxations. Signs are for an axis along the polarisation, as counted from the fluorite structure. This quantity wasn't checked against measurements in HfO2 or ZrO2."], "members": [{"member": "Hf0.5Zr0.5O2", "r²SCAN+rVV10": -3.51, "r²SCAN": -3.06, "PBEsol": -3.42, "LDA": -3.76, "HSE06": -2.9}, {"member": "HfO2", "r²SCAN+rVV10": -3.21, "r²SCAN": -2.88, "PBEsol": -3.18, "LDA": -3.39, "HSE06": -2.86}, {"member": "ZrO2", "r²SCAN+rVV10": -3.84, "r²SCAN": -3.29, "PBEsol": -3.69, "LDA": -4.14, "HSE06": -2.95}], "agreement": {"margin": 0.05, "all methods": {"on_each_member's_sign": {"agree": 3, "disagree": 0}, "on_each_pair's_order": {"agree": 1, "disagree": 0, "too_close_to_tell": 2}}, "r²SCAN against r²SCAN+rVV10": {"on_each_member's_sign": {"agree": 3, "disagree": 0}, "on_each_pair's_order": {"agree": 3, "disagree": 0}, "mean_difference": 0.443, "mean_absolute_difference_as_percent_of_the_mean_size": 12.6, "mean_absolute_difference_in_changes_between_members_as_percent_of_their_mean_size": 34.9}, "PBEsol against r²SCAN+rVV10": {"on_each_member's_sign": {"agree": 3, "disagree": 0}, "on_each_pair's_order": {"agree": 3, "disagree": 0}, "mean_difference": 0.09, "mean_absolute_difference_as_percent_of_the_mean_size": 2.6, "mean_absolute_difference_in_changes_between_members_as_percent_of_their_mean_size": 19.0}, "LDA against r²SCAN+rVV10": {"on_each_member's_sign": {"agree": 3, "disagree": 0}, "on_each_pair's_order": {"agree": 3, "disagree": 0}, "mean_difference": -0.243, "mean_absolute_difference_as_percent_of_the_mean_size": 6.9, "mean_absolute_difference_in_changes_between_members_as_percent_of_their_mean_size": 19.0}, "HSE06 against r²SCAN+rVV10": {"on_each_member's_sign": {"agree": 3, "disagree": 0}, "on_each_pair's_order": {"agree": 1, "disagree": 0, "too_close_to_tell": 2}, "mean_difference": 0.617, "mean_absolute_difference_as_percent_of_the_mean_size": 17.5, "mean_absolute_difference_in_changes_between_members_as_percent_of_their_mean_size": 85.7}}}, {"quantity": "the tetragonal phase's mean static permittivity", "methods_and_checks": ["DFT, for one domain at 0 K, from structures that the learned potential PET-MAD proposed. Each functional has its own relaxations. Against measurements, the static permittivity of stress-free cells in r²SCAN+rVV10 had errors of −31 to +145% (8 values) in HfO2 and its alloys and −11 to +27% (6 values) in ZrO2 and its alloys."], "members": [{"member": "Hf0.5Zr0.5O2", "r²SCAN+rVV10": 46.7, "r²SCAN": 59.0, "PBEsol": 49.8, "LDA": 39.0, "HSE06": 50.1}, {"member": "HfO2", "note": "In r²SCAN the tetragonal cell has distorted with the cell's own period, and only 50% of the Hf and Zr that could have eight bonds keep them. That can halve its permittivity. The other methods are in a less distorted form.", "r²SCAN+rVV10": 56.5, "r²SCAN": 37.2, "PBEsol": 60.1, "LDA": 43.0, "HSE06": 110.0}, {"member": "ZrO2", "r²SCAN+rVV10": 40.9, "r²SCAN": 46.5, "PBEsol": 43.6, "LDA": 36.0, "HSE06": 43.4}], "agreement": {"margin": 0.4, "all methods": {"on_each_member's_sign": {"agree": 3, "disagree": 0}, "on_each_pair's_order": {"agree": 1, "disagree": 2}}, "r²SCAN against r²SCAN+rVV10": {"on_each_member's_sign": {"agree": 3, "disagree": 0}, "on_each_pair's_order": {"agree": 1, "disagree": 2}, "mean_difference": -0.467, "mean_absolute_difference_as_percent_of_the_mean_size": 25.8, "mean_absolute_difference_in_changes_between_members_as_percent_of_their_mean_size": 202.6}, "PBEsol against r²SCAN+rVV10": {"on_each_member's_sign": {"agree": 3, "disagree": 0}, "on_each_pair's_order": {"agree": 3, "disagree": 0}, "mean_difference": 3.13, "mean_absolute_difference_as_percent_of_the_mean_size": 6.5, "mean_absolute_difference_in_changes_between_members_as_percent_of_their_mean_size": 5.8}, "LDA against r²SCAN+rVV10": {"on_each_member's_sign": {"agree": 3, "disagree": 0}, "on_each_pair's_order": {"agree": 3, "disagree": 0}, "mean_difference": -8.7, "mean_absolute_difference_as_percent_of_the_mean_size": 18.1, "mean_absolute_difference_in_changes_between_members_as_percent_of_their_mean_size": 55.1}, "HSE06 against r²SCAN+rVV10": {"on_each_member's_sign": {"agree": 3, "disagree": 0}, "on_each_pair's_order": {"agree": 3, "disagree": 0}, "mean_difference": 19.8, "mean_absolute_difference_as_percent_of_the_mean_size": 41.2, "mean_absolute_difference_in_changes_between_members_as_percent_of_their_mean_size": 326.9}}}, {"quantity": "the monoclinic phase's mean static permittivity", "methods_and_checks": ["DFT, for one domain at 0 K, from structures that the learned potential PET-MAD proposed. Each functional has its own relaxations. Against measurements, the static permittivity of stress-free cells in r²SCAN+rVV10 had errors of −31 to +145% (8 values) in HfO2 and its alloys and −11 to +27% (6 values) in ZrO2 and its alloys."], "members": [{"member": "Hf0.5Zr0.5O2", "r²SCAN+rVV10": 18.2, "r²SCAN": 18.6, "PBEsol": 19.1, "LDA": 18.1, "HSE06": 17.9}, {"member": "HfO2", "r²SCAN+rVV10": 17.0, "r²SCAN": 17.4, "PBEsol": 17.9, "LDA": 17.1, "HSE06": 16.7}, {"member": "ZrO2", "r²SCAN+rVV10": 19.3, "r²SCAN": 19.7, "PBEsol": 20.2, "LDA": 19.0, "HSE06": 19.0}], "agreement": {"margin": 0.2, "all methods": {"on_each_member's_sign": {"agree": 3, "disagree": 0}, "on_each_pair's_order": {"agree": 3, "disagree": 0}}, "r²SCAN against r²SCAN+rVV10": {"on_each_member's_sign": {"agree": 3, "disagree": 0}, "on_each_pair's_order": {"agree": 3, "disagree": 0}, "mean_difference": 0.4, "mean_absolute_difference_as_percent_of_the_mean_size": 2.2, "mean_absolute_difference_in_changes_between_members_as_percent_of_their_mean_size": 0.0}, "PBEsol against r²SCAN+rVV10": {"on_each_member's_sign": {"agree": 3, "disagree": 0}, "on_each_pair's_order": {"agree": 3, "disagree": 0}, "mean_difference": 0.9, "mean_absolute_difference_as_percent_of_the_mean_size": 5.0, "mean_absolute_difference_in_changes_between_members_as_percent_of_their_mean_size": 0.0}, "LDA against r²SCAN+rVV10": {"on_each_member's_sign": {"agree": 3, "disagree": 0}, "on_each_pair's_order": {"agree": 3, "disagree": 0}, "mean_difference": -0.1, "mean_absolute_difference_as_percent_of_the_mean_size": 0.9, "mean_absolute_difference_in_changes_between_members_as_percent_of_their_mean_size": 17.4}, "HSE06 against r²SCAN+rVV10": {"on_each_member's_sign": {"agree": 3, "disagree": 0}, "on_each_pair's_order": {"agree": 3, "disagree": 0}, "mean_difference": -0.3, "mean_absolute_difference_as_percent_of_the_mean_size": 1.7, "mean_absolute_difference_in_changes_between_members_as_percent_of_their_mean_size": 0.0}}}]}